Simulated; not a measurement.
{"formula": "La2Pt3AuSi4", "space_group": "P-4m2", "property": "Mössbauer parameters", "of": {"nucleus": "197Au"}, "method": {"name": "r²SCAN", "program": "dft", "known_error": "Those of linear gold(I) were 11 to 38% too small, and those of square-planar gold(III) up to 1.9 mm/s off, most of all where the measured one is near zero."}, "notes": ["Spin–orbit coupling is left out, which can move the gradients at and beside Pt and Au. In our tests it moved some heavy elements' by next to nothing, and Bi's in Bi₂Se₃ by over half.", "The line was fitted to shifts from −1.47 to +2.45 mm/s, so one outside that range may be further off."], "values": {"sites": {"Au": {"isomer_shift_mm_per_s": null, "quadrupole_splitting_mm_per_s": -0.99, "Vzz_1e21_V_per_m2": -9.31, "asymmetry": 0, "Vzz_axis": "along c"}}}, "structure": {"cell": {"a": 4.329, "c": 9.92}, "sites": [["La", "2g", 0, 0.5, 0.2557], ["Pt", "1a", 0, 0, 0], ["Pt", "2g", 0, 0.5, 0.6168], ["Au", "1b", 0.5, 0.5, 0], ["Si", "1c", 0.5, 0.5, 0.5], ["Si", "1d", 0, 0, 0.5], ["Si", "2g", 0, 0.5, 0.8643]], "relaxed_in": "r²SCAN", "starting_structure": "a calculated one from the Alexandria database"}, "ground_state": {"method": "r²SCAN", "program": "dft", "energy_above_hull_meV_per_atom": 12, "magnetic_order": "none"}, "notes_on_the_results": {"notes": ["The parameters are for atoms at rest. Velocities are for the γ ray of 77.3 keV. The splitting has the sign of eQVzz, for the ground level's tabulated quadrupole moment Q of +547 mb (Stone, IAEA, INDC(NDS)-0833, 2021).", "At Au the isomer shift comes out as +2.75 mm/s.", "By Löwdin's projections in the DFT code, Au's d orbitals hold 9.53 electrons, and dxy + dx²−y² − (dxz + dyz)/2 − dz² is +0.03, with z along the axis of Vzz. These counts move charge from anions to cations, so they compare only between sites with like neighbours, and to about 0.03 electron. A positive imbalance makes Vzz more positive, but uneven p orbitals, which aren't counted, often outweigh it.", "The isomer shift is against a source in Pt, from the density at the nucleus by a straight line that is fitted to the measured shifts of 12 sites. It misses those by nearly a fifth of their range, so the shift isn't given as a value."]}, "run_times": {"this_property": ["r²SCAN single point with electric field gradients (10 atoms, 2,250 k-points): 3.3 min on 4 vCPUs (Intel Xeon).", "r²SCAN single point with electric field gradients on a coarser k-mesh as a check (10 atoms, 1,024 k-points): 58 s on 4 vCPUs (Intel Xeon).", "r²SCAN single point (10 atoms, 486 k-points): 35 s on 4 vCPUs (AMD EPYC).", "Together these used 19 vCPU-minutes."]}}